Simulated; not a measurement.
{"formula": "Sc3Ag4Si4", "space_group": "Immm", "property": "optical response and colour of a metal", "method": {"name": "r²SCAN", "program": "dft", "known_error": "In our tests on 21 metals, its reflectance near 633 nm missed the measured one by 4 percentage points in the median, but by 19 to 28 in copper, TiN and AuAl₂, and in an earlier test by 38 in VN."}, "notes": ["The spectrum is that of independent particles, without local fields or spin–orbit coupling. The free electrons' damping isn't calculated, but taken as 0.1 eV. The transitions between bands are smeared by 0.1 eV, and their lifetimes, which would smooth peaks and dips, are left out.", "A reflectance is a flat surface's at normal incidence, and the colour is that of its mirror reflection in daylight. They and ε are means over polarisations. The film is free-standing and has that mean ε, and the sunlight is AM1.5G. The sphere is far smaller than the wavelength, and a value for a range is a mean over photon energy.", "r²SCAN puts the filled d bands of Ag too high, so any transitions from them begin too low, in a true metal by some tenths of an eV.", "The lowest plasmon is taken as the first energy at which ε₁ rises through zero with an ε₂ under 2, or under 5 if that zero is sharp. The strongest peak of energy loss can lie far higher. Over 8 eV ε₁ often grazes zero, so the plasmon can be many eV wide, and another zero could have counted. Its energy hasn't been tested against measurement."], "values": {"unscreened_plasma_energy_of_free_electrons_eV": 3.55, "least_unscreened_plasma_energy_over_polarisations_eV": 2.83, "polarisation_of_plasmon_and_onset": "along a", "lowest_plasmon_eV": 13.9, "interband_onset_eV": null, "reflectance_percent": {"450 nm": 44, "550 nm": 48, "633 nm": 50, "650 nm": 50}, "permittivity_at_633_nm": {"ε1": 1.8, "ε2": 17}, "interband_ε2": {"0.5 eV": 45, "0.75 eV": 28, "1 eV": 29, "1.25 eV": 28, "1.5 eV": 21, "2 eV": 17, "3 eV": 13, "5 eV": 8.8}, "colour_CIELAB": {"L*": 75, "a*": 1, "b*": 4, "C*": 4}, "sunlight_absorbed_by_an_opaque_piece_percent": 46, "daylight_through_a_10_nm_film_percent": 29, "width_of_hyperbolic_range_eV": 0.0, "absorption_of_a_small_sphere_in_water_um2_per_um3": {"400 to 700 nm": 16, "700 to 1350 nm": 6.3}, "mean_interband_ε2_from_800_to_2500_nm": 29}, "structure": {"cell": {"a": 3.725, "b": 4.127, "c": 25.812}, "sites": [["Sc", "2a", 0, 0, 0], ["Sc", "4j", 0.5, 0, 0.353], ["Ag", "4i", 0, 0, 0.2555], ["Ag", "4j", 0.5, 0, 0.0919], ["Si", "4i", 0, 0, 0.4558], ["Si", "4j", 0.5, 0, 0.1846]], "relaxed_in": "r²SCAN", "starting_structure": "a guess, made by putting other elements into a structure that a learned potential had relaxed, and scaling its cell"}, "ground_state": {"method": "r²SCAN", "program": "dft", "energy_above_hull_meV_per_atom": 157, "magnetic_order": "none"}, "notes_on_the_results": {"notes": ["The free electrons' plasma energy is 3.55 eV (4.4 along a, 3.2 along b and 2.8 along c). The plasmon is given for light polarised along a, where the crystal conducts best. That polarisation's ε₁ first rises through zero at 1.80 eV, but with an ε₂ of 11 that is too damped to count as a plasmon. The lowest zero that is sharp, or has little loss, is the plasmon at 13.90 eV.", "For light polarised along a, the ε₂ of the transitions between bands is already over 1 at 0.3 eV, the lowest energy that is looked at, so no onset is given. A clear window, in which it stays under 1 just above the plasmon, is looked for only where the plasmon lies under 5 eV.", "At 633 nm, by axis, ε is 2.9 + 11i along a, 8.0 + 23i along b and −5.5 + 17i along c. Depending on the polarisation, it reflects 40% along a, 52% along b and 58% along c, a contrast of 19 points by the unrounded values.", "The absorption of a small sphere of it in water has no strong, clear peak between 0.5 and 5 eV, but rises to 59 μm² per μm³ by 5 eV. The sphere's plasmon needs ε₁ near −3.5 and a small ε₂.", "From 0.65 eV to 2.54 eV, ε₁ is negative for one polarisation and positive for another, and that is the widest of several such stretches. But to count as hyperbolic it has to be larger in size than ε₂ in both, and no such range is 0.05 eV wide. Within that stretch it comes nearest at 0.92 eV, where ε is −20 + 25i along a, 7.4 + 29i along b and 20 + 37i along c.", "The remaining notes are on the crystal's structure and ground state.", "Another structure of this formula, one built by analogy with a form of Sc₃Cu₄Si₄, in space group Immm too but with its atoms arranged differently, lies 84 meV per atom below the crystal."]}, "run_times": {"this_property": ["r²SCAN single point with independent-particle optics (11 atoms, 288 k-points, 139 bands, k·p interpolation between the k-points): 2.9 min on 4 vCPUs (AMD EPYC)."]}}